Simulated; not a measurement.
{"formula": "LiSb(BO3)2", "space_group": "P2_1/c", "property": "band gap", "method": {"name": "HSE06, without phonons or spin–orbit coupling, but for the values that name the coupling", "program": "dft", "known_error": "In our tests on crystals other than halides to which it gave 4 to 6 eV, HSE06 missed 14 measured band gaps by 0.4 eV on average, nearly always too narrow, and 28 edges of absorption by as much, either way."}, "notes": ["HSE06's band edges were sought on its k-mesh, at points where the ground state's bands lie at or near their edges, and where its own levels pointed to a narrower gap. So a place that symmetry doesn't fix is usually taken from those bands, and is only rough.", "The change that spin–orbit coupling makes to the gap is from HSE06 made self-consistent with it.", "Coordinates of k are in the reciprocal axes of the conventional cell."], "structure": {"cell": {"a": 4.485, "b": 5.71, "c": 8.7, "beta": 117.87}, "sites": [["Li", "2a", 0, 0, 0], ["Sb", "2d", 0.5, 0, 0.5], ["B", "4e", 0.229, 0.1381, 0.7396], ["O", "4e", 0.0741, 0.6785, 0.9058], ["O", "4e", 0.264, 0.2027, 0.9004], ["O", "4e", 0.5014, 0.5491, 0.7742]], "relaxed_in": "r²SCAN", "starting_structure": "a calculated one from the Open Quantum Materials Database"}, "values": {"band_gap_eV": 5.48, "gap_type": "indirect", "valence_top_at": "near k = (0, 0.43, 0)", "conduction_bottom_at": "zone-boundary point k = (0.5, 0, 0)", "least_direct_gap_eV": 5.55, "least_direct_gap_at": "zone-boundary point k = (0.5, 0, 0)", "band_gap_with_spin_orbit_eV": 5.49, "least_direct_gap_with_spin_orbit_eV": 5.56}, "ground_state": {"method": "r²SCAN", "program": "dft", "energy_above_hull_meV_per_atom": 39, "band_gap_eV": 4.3, "band_gap_with_spin_orbit_eV": 4.31, "magnetic_order": "none"}, "run_times": {"this_property": ["HSE06 single point with band energies, 2 runs (20 atoms): 13 s (30 k-points, bands at 8 k-points) and 15 s (24 k-points, bands at 2 k-points) on 16 vCPUs (Intel Xeon).", "HSE06+SOC single point with band energies (20 atoms, 24 k-points, bands at 2 k-points): 65 s on 16 vCPUs (Intel Xeon).", "Together these used 25 vCPU-minutes."]}}